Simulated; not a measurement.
{"formula": "ZrNiH3", "space_group": "Cmcm", "property": "optical response and colour of a metal", "method": {"name": "r²SCAN", "program": "dft", "known_error": "In our tests on 21 metals, its reflectance near 633 nm missed the measured one by 4 percentage points in the median, but by 19 to 28 in copper, TiN and AuAl₂, and in an earlier test by 38 in VN."}, "notes": ["The spectrum is that of independent particles, without local fields or spin–orbit coupling. The free electrons' damping isn't calculated, but taken as 0.1 eV. The transitions between bands are smeared by 0.1 eV, and their lifetimes, which would smooth peaks and dips, are left out.", "A reflectance is a flat surface's at normal incidence, and the colour is that of its mirror reflection in daylight. They and ε are means over polarisations. The film is free-standing and has that mean ε, and the sunlight is AM1.5G. The sphere is far smaller than the wavelength, and a value for a range is a mean over photon energy.", "The lowest plasmon is taken as the first energy at which ε₁ rises through zero with an ε₂ under 2, or under 5 if that zero is sharp. The strongest peak of energy loss can lie far higher. Over 8 eV ε₁ often grazes zero, so the plasmon can be many eV wide, and another zero could have counted. Its energy hasn't been tested against measurement."], "structure": {"cell": {"a": 3.503, "b": 10.458, "c": 4.3}, "sites": [["Zr", "4c", 0, 0.1386, 0.25], ["Ni", "4c", 0, 0.4306, 0.25], ["H", "4c", 0, 0.9308, 0.25], ["H", "8f", 0, 0.3133, 0.501]], "relaxed_in": "r²SCAN", "starting_structure": "a calculated one from the Materials Project"}, "values": {"unscreened_plasma_energy_of_free_electrons_eV": 3.98, "least_unscreened_plasma_energy_over_polarisations_eV": 3.46, "polarisation_of_plasmon_and_onset": "along a", "lowest_plasmon_eV": 19.44, "interband_onset_eV": null, "reflectance_percent": {"450 nm": 41, "550 nm": 42, "633 nm": 44, "650 nm": 44}, "permittivity_at_633_nm": {"ε1": 3.9, "ε2": 13}, "interband_ε2": {"0.5 eV": 23, "0.75 eV": 19, "1 eV": 13, "1.25 eV": 16, "1.5 eV": 14, "2 eV": 13, "3 eV": 11, "5 eV": 8.5}, "colour_CIELAB": {"L*": 71, "a*": 1, "b*": 2, "C*": 2}, "sunlight_absorbed_by_an_opaque_piece_percent": 53, "daylight_through_a_10_nm_film_percent": 34, "width_of_hyperbolic_range_eV": 0.0, "absorption_of_a_small_sphere_in_water_um2_per_um3": {"400 to 700 nm": 16, "700 to 1350 nm": 7.9}, "mean_interband_ε2_from_800_to_2500_nm": 16}, "ground_state": {"method": "r²SCAN", "program": "dft", "energy_above_hull_meV_per_atom": 0, "magnetic_order": "none"}, "notes_on_the_results": {"notes": ["The free electrons' plasma energy is 3.98 eV (4.4 along a, 3.5 along b and 4.0 along c). The plasmon is given for light polarised along a, where the crystal conducts best. That polarisation's ε₁ first rises through zero at 1.08 eV, but with an ε₂ of 15 that is too damped to count as a plasmon. The lowest zero that is sharp, or has little loss, is the plasmon at 19.44 eV.", "For light polarised along a, the ε₂ of the transitions between bands is already over 1 at 0.3 eV, the lowest energy that is looked at, so no onset is given. A clear window, in which it stays under 1 just above the plasmon, is looked for only where the plasmon lies under 5 eV.", "At 633 nm, depending on the polarisation, it reflects 47% along a, 43% along b and 42% along c, a contrast of 5 points.", "The absorption of a small sphere of it in water has no strong, clear peak between 0.5 and 5 eV, but rises to 49 μm² per μm³ by 5 eV. The sphere's plasmon needs ε₁ near −3.5 and a small ε₂.", "From 6.46 eV to 8 eV, the highest that is looked at, ε₁ is negative for one polarisation and positive for another, and that is the widest of several such stretches. But to count as hyperbolic it has to be larger in size than ε₂ in both, and no such range is 0.05 eV wide. Within that stretch it comes nearest at 7.82 eV, where ε is −1.8 + 4.9i along a, 1.5 + 5.2i along b and 2.3 + 6.2i along c."]}, "run_times": {"this_property": ["r²SCAN single point with independent-particle optics (10 atoms, 756 k-points, 50 empty bands): 15 min on 4 vCPUs (AMD EPYC)."]}}